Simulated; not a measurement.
{"formula": "CsH2SI", "space_group": "Pmma", "property": "Bader charges", "method": {"name": "r²SCAN+rVV10, with Bader's analysis of the density", "program": "our DFT code", "known_error": "In our tests on over 100 crystals, our DFT code's and VASP's mean charges of an element differed by 0.01 e in the median, and by about 0.3 e at most, in perchlorates, where our DFT code's match a calculation with all the electrons."}, "notes": ["A Bader charge is not an oxidation state: in a salt it's usually smaller, and in an alloy it also counts how the atoms share the space.", "Our own script averages the atoms' charges, and gives any maximum of the density on a bond between two like atoms of a non-metal or metalloid to those atoms.", "The values leave out spin–orbit coupling.", "The remaining notes are on the crystal's structure and ground state.", "The gap in r²SCAN+rVV10 is typically 20 to 30% too narrow, by our tests.", "With spin–orbit coupling a gap in r²SCAN+rVV10 is usually too narrow, so it needn't be nearer the real one than the gap without."], "caution": "The crystal's structure or ground state is in some doubt; see the notes after the results.", "values": {"mean_charges_e": {"Cs": 0.84, "H": 0.03, "S": -0.16, "I": -0.74}, "mean_basin_volumes_Å3": {"Cs": 40.0, "H": 6.6, "S": 32.9, "I": 56.9}}, "structure": {"cell": {"a": 10.444, "b": 5.595, "c": 5.596}, "sites": [["Cs", "2a", 0, 0, 0], ["H", "4k", 0.25, 0.1779, 0.3657], ["S", "2e", 0.25, 0, 0.5314], ["I", "2f", 0.25, 0.5, -0.0002]], "relaxed_in": "r²SCAN+rVV10", "starting_structure": "a calculated one, made by putting other elements into a structure from the Materials Project or the Crystallography Open Database and relaxing it with the learned potential PET-OMat"}, "ground_state": {"method": "r²SCAN+rVV10", "program": "our DFT code", "energy_above_hull_meV_per_atom": 40, "magnetic_order": "none"}, "notes_on_the_results": {"notes": ["The basins leave out 13% of the cell, where the density is under 0.001 electrons per bohr³.", "The remaining notes are on the crystal's structure and ground state.", "The crystal's relaxation moved far from the starting structure."]}, "run_times": {"this_property": ["Our DFT code, r²SCAN+rVV10 single point with Bader charges (10 atoms, 144 k-points): 32 s on 4 vCPUs (Intel Xeon)."]}}